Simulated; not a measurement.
{"formula": "Y2W3O12", "space_group": "Pbcn", "property": "point defect", "of": {"defect": "O vacancy", "site": ["O", "8d", 0.236, 0.18, 0.4794]}, "method": {"name": "HSE06 supercell at one k-point, with the atoms held where r²SCAN left them after a search in PBEsol, and corrected for its size", "program": "VASP 6.6.1, with our DFT code for the band gap and the permittivities, and pydefect 0.10.1 for the correction", "known_error": "Seven anion vacancies' levels were 0.5 eV from measured ones on average."}, "notes": ["In such a compound of W, HSE06's gap may be too wide as well as too narrow, and the levels' depths err with it.", "The remaining notes are on the crystal's structure and ground state.", "A real form can lie above another if it is made at high pressure or temperature. DFT can also misrank two forms, as r²SCAN puts rutile above anatase, and hcp Co above bcc.", "In a wide-gap oxide of Ti, V, Nb, Ta, Mo or W, the gap in r²SCAN is typically 0 to 15% below the measured edge of absorption, by our tests."], "caution": "Some of these results are doubtful; see the notes after them.", "structure": {"cell": {"a": 14.05, "b": 10.05, "c": 10.158}, "sites": [["Y", "8d", 0.1179, 0.2508, 0.032], ["W", "4c", 0, 0.5256, 0.25], ["W", "8d", 0.143, 0.1085, 0.3844], ["O", "8d", 0.0329, 0.1802, 0.431], ["O", "8d", 0.0616, 0.3727, 0.8646], ["O", "8d", 0.0831, 0.4232, 0.1662], ["O", "8d", 0.139, 0.0658, 0.9121], ["O", "8d", 0.1627, 0.1394, 0.2145], ["O", "8d", 0.236, 0.18, 0.4794]], "relaxed_in": "r²SCAN", "starting_structure": "a calculated one from the Materials Project"}, "values": {"host_band_gap_eV": 6.16, "stable_charges": [2, 0], "transition_levels": [{"charges": "+2/0", "above_valence_band_eV": 3.59, "below_conduction_band_eV": 2.57}]}, "ground_state": {"method": "r²SCAN", "program": "our DFT code", "energy_above_hull_meV_per_atom": 17, "magnetic_order": "none"}, "notes_on_the_results": {"notes": ["Charges from +2 to −2 were calculated, in a supercell of 68 atoms whose images lie 10.1 Å apart. There, at one mean-value k-point, away from Γ, VASP relaxed eleven defect structures with PBEsol, and then, with r²SCAN, the best at each charge that the defect held. A relaxation stops, often at its first step in the second functional, once it is predicted to gain under 4 meV more in the first or 8 meV in the second, and that gain is counted. One that runs out of steps may have up to 50 meV left. The size correction (after Kumagai and Oba) uses a static permittivity of 5.9 to 6.3 by axis. Of three sites it is on the one that is lowest at a charge of +2, by 0.48 and 1.23 eV in PBEsol. Its other charges were started only there, and on another site its levels may differ. Of the six sites that O has, only three were calculated.", "VASP then ran HSE06 on four of the defect's structures and on the perfect cell, with the atoms held. Those are the states that were stable in r²SCAN or might become so, and the hybrid hasn't tested any other charge. The valence-band top is the perfect cell's highest level, moved by r²SCAN's step from its k-point to the true top, and the gap of 6.2 eV is HSE06's by our DFT code. These values leave out spin–orbit coupling, which narrows the ground state's gap by 0.02 eV.", "As the Fermi level rises through the gap, the defect's charge goes from +2 to 0. (+2/0) lies 3.59 eV above the valence-band top and 2.57 eV below the conduction-band bottom. It takes more than one electron at once (negative U), and there the charge +1 lies 0.19 eV higher. No negative state was found to be stable in the gap (though the crossing (0/−1) lies only 0.03 eV inside the conduction band).", "Counting from the valence-band top, the study from r²SCAN's energies, in the same gap, has (+2/0) at 3.59 eV; (0/−1) at 5.88 eV.", "At a charge of +2, one O atom nearby moves 2.7 Å, into the empty site (so that the vacancy is then on that atom's site), and then has 1 W at 1.75 Å and 1 Y at 2.36 Å. At a charge of 0, its nearest W (at first 1.78 Å away) moves about 0.1 Å inwards.", "At a charge of −1, HSE06 leaves a force of 0.8 eV/Å, net of any in the perfect cell, on an atom of a localised state that misses being stable by 0.03 eV, so that state might gain up to some tenths of an eV by relaxing.", "At a charge of +2 the vacancy has moved from the site that is named to a neighbouring one, which may be of another kind. Only the nearest neighbours are listed, so longer bonds may be left out.", "The remaining notes are on the crystal's structure and ground state.", "The crystal lies 17 meV per atom above another structure of this formula, one built by analogy in space group C2/c."]}, "run_times": {"this_property": ["Our DFT code, r²SCAN single point (68 atoms, 8 k-points): 15 s on 16 vCPUs (AMD EPYC).", "Our DFT code, HSE06 single point with band energies (68 atoms, 4 k-points, bands at 3 k-points): 12 min on 32 vCPUs (AMD EPYC).", "Our DFT code, r²SCAN single point with band energies (68 atoms, 18 k-points, bands at 4 k-points): 21 s on 16 vCPUs (AMD EPYC).", "Our DFT code, r²SCAN DFPT Γ-point phonons, permittivity and Born charges with their ground state (68 atoms, 8 k-points, further k-points of its own for the field's response): 7.8 min on 16 vCPUs (AMD EPYC).", "pydefect, finite-size charge corrections, 15 runs: 2 to 3 s each on 4 vCPUs (Intel Xeon), summing to 34 s.", "Its runs, timed or not, include those on the perfect crystal, and the semilocal search for the defect's structures."]}}